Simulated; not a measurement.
{"formula": "KLuW2O8", "space_group": "C2/c", "property": "the optical frequencies, with the atoms that move in each", "method": {"name": "lattice dynamics at Γ, starting from the crystal as relaxed in SCAN", "program": "VASP 6.6.1", "run_in": "SCAN", "as_run": ["VASP calculated the vibrations at Γ from displacements in SCAN, for the relaxed crystal."], "in_general": "The harmonic frequencies at the zone centre of the primitive cell are calculated in the ground state's own method and magnetic order, for a metal or an insulator. They leave out the longitudinal shift, anharmonicity and the rest of the zone, so they can't show that a crystal is stable. Against 15 or more crystals' measurements, r²SCAN's and HSE06's highest frequency was typically 2 or 3% off, more if soft. Our DFT code gives the force constants, or VASP the forces on displaced atoms, from which our own scripts take them. The scripts impose the crystal's symmetry and the acoustic sum rule, and find the modes."}, "notes": ["VASP calculated the vibrations at Γ from displacements in SCAN, for the relaxed crystal."], "structure": {"cell": {"a": 10.584, "b": 10.194, "c": 7.494, "beta": 130.89}, "sites": [["K", "4e", 0, 0.2003, 0.25], ["Lu", "4e", 0, 0.7728, 0.25], ["W", "8f", 0.198, 0.4986, 0.2374], ["O", "8f", 0.0229, 0.3905, 0.968], ["O", "8f", 0.1244, 0.0835, 0.6879], ["O", "8f", 0.1925, 0.4219, 0.445], ["O", "8f", 0.2223, 0.1578, 0.1213]], "relaxed_in": "SCAN", "starting_structure": "a measured one from the Crystallography Open Database"}, "values": {"lowest_optical_vibration_at_Γ_in_cm⁻¹": 65, "highest_vibration_at_Γ_without_the_longitudinal_shift_in_cm⁻¹": 954}, "notes_on_the_results": {"notes": ["Optical vibrations at Γ in cm⁻¹, each with the element that has the largest share of its kinetic energy: 65 (55% Lu), 89 (80% W), 97 (57% K), 102 (49% W), 103 (50% W), 111 (53% W), 111 (61% K), 113 (47% Lu), 113 (51% Lu), 121 (57% W), 128 (45% Lu), 132 (78% K), 147 (72% K), 148 (67% W), 158 (54% K), 160 (68% K), 163 (90% O), 169 (62% W), 176 (83% O), 182 (83% O), 188 (46% W), 196 (45% W), 206 (91% O), 223 (41% W), 225 (49% O), 237 (94% O), 239 (87% O), 260 (67% O), 268 (87% O), 285 (80% O), 287 (91% O), 288 (99% O), 298 (99% O), 300 (92% O), 307 (96% O), 321 (90% O), 328 (95% O), 348 (93% O), 353 (95% O), 354 (86% O), 371 (94% O), 376 (89% O), 381 (95% O), 402 (93% O), 409 (88% O), 421 (96% O), 426 (96% O), 436 (98% O), 439 (98% O), 452 (99% O), 463 (88% O), 526 (100% O), 532 (100% O), 605 (91% O), 624 (91% O), 681 (98% O), 686 (97% O), 748 (94% O), 766 (93% O), 779 (94% O), 783 (94% O), 786 (92% O), 787 (92% O), 823 (91% O), 850 (92% O), 895 (99% O), 925 (97% O), 940 (98% O), 954 (97% O). In a polar crystal these are the transverse frequencies.", "Each element's frequency in cm⁻¹, if one of its atoms moved in every primitive cell, all in step, with the other atoms held, as a root mean square over sites and directions: K 137, Lu 142, W 273 and O 529. The root mean square of all the frequencies at Γ, with the three acoustic ones as zero, is 449 cm⁻¹."]}, "run_times": {"this_calculation": ["VASP, SCAN forces in one displaced cell for Γ phonons, 38 runs (24 atoms, 3×3×3 k-mesh): 4.0 to 14 min each on 16 vCPUs, summing to 5.3 h."]}}